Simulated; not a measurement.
{"formula": "BaTh(PO4)2", "space_group": "C2/c", "property": "shifts of the vibrations at Γ with pressure", "method": {"name": "harmonic modes at Γ, from force constants by perturbation theory in r²SCAN, in cells with 2% less and more volume, with the shape and atoms relaxed", "program": "The DFT code, with our own scripts for the modes and their slopes", "known_error": "In our tests on 14 insulators without moments, half of 62 measured slopes, all under 10 cm⁻¹ per GPa, were met within 0.4, and nine in ten within 1.1."}, "notes": ["A Grüneisen parameter is −d ln ν/d ln V, and a slope is that times the frequency over the bulk modulus, both at zero pressure and 0 K.", "In our tests, two codes' Grüneisen parameters differed by up to 0.15 for lines above 170 cm⁻¹, and mostly by up to 0.4 for those from 90 to 150, and none under 90 was compared. For a line near 90 cm⁻¹ that pressure softens fast, they were −5.9 and −4.4.", "Polar modes are taken at their transverse frequencies.", "The cell's angles change too, so the axes' changes needn't add up to the volume's.", "The vibrations are calculated without spin–orbit coupling, which can shift them with such heavy atoms.", "The remaining notes are on the crystal's structure and ground state.", "The gap in r²SCAN is typically 20 to 30% too narrow, by our tests.", "With spin–orbit coupling a gap in r²SCAN is usually too narrow, so it needn't be nearer the real one than the gap without."], "values": {"highest_mode_slope_cm-1_per_GPa": 5.2, "highest_mode_gruneisen_parameter": 0.35, "least_gruneisen_parameter_of_modes_from_50_cm-1": -3.2, "modes": [{"frequency_cm-1": 50, "symmetry": "Bu", "allowed_in": "infrared", "gruneisen_parameter": 5.1, "slope_cm-1_per_GPa": 3.4, "kinetic_energy_and_motion": "Ba 90%"}, {"frequency_cm-1": 59, "symmetry": "Au", "allowed_in": "infrared", "gruneisen_parameter": 4.4, "slope_cm-1_per_GPa": 3.5, "kinetic_energy_and_motion": "Ba 85%"}, {"frequency_cm-1": 69, "symmetry": "Bg", "allowed_in": "Raman", "gruneisen_parameter": -1.5, "slope_cm-1_per_GPa": -1.4, "kinetic_energy_and_motion": "Th 61%, O 27%"}, {"frequency_cm-1": 72, "symmetry": "Bu", "allowed_in": "infrared", "gruneisen_parameter": 5.1, "slope_cm-1_per_GPa": 5.0, "kinetic_energy_and_motion": "Ba 82%"}, {"frequency_cm-1": 79, "symmetry": "Au", "allowed_in": "infrared", "gruneisen_parameter": 3.6, "slope_cm-1_per_GPa": 3.9, "kinetic_energy_and_motion": "Ba 84%"}, {"frequency_cm-1": 81, "symmetry": "Ag", "allowed_in": "Raman", "gruneisen_parameter": 0.7, "slope_cm-1_per_GPa": 0.7, "kinetic_energy_and_motion": "Th 74%, O 19%"}, {"frequency_cm-1": 87, "symmetry": "Au", "allowed_in": "infrared", "gruneisen_parameter": 2.8, "slope_cm-1_per_GPa": 3.3, "kinetic_energy_and_motion": "Ba 94%"}, {"frequency_cm-1": 94, "symmetry": "Bg", "allowed_in": "Raman", "gruneisen_parameter": 0.2, "slope_cm-1_per_GPa": 0.3, "kinetic_energy_and_motion": "Th 87%"}, {"frequency_cm-1": 100, "symmetry": "Bu", "allowed_in": "infrared", "gruneisen_parameter": -3.2, "slope_cm-1_per_GPa": -4.4, "kinetic_energy_and_motion": "O 68%, Th 19%"}, {"frequency_cm-1": 109, "symmetry": "Bu", "allowed_in": "infrared", "gruneisen_parameter": 3.1, "slope_cm-1_per_GPa": 4.5, "kinetic_energy_and_motion": "Ba 71%, O 16%"}, {"frequency_cm-1": 129, "symmetry": "Au", "allowed_in": "infrared", "gruneisen_parameter": 0.3, "slope_cm-1_per_GPa": 0.5, "kinetic_energy_and_motion": "O 78%; turns PO₄ groups"}, {"frequency_cm-1": 149, "symmetry": "Bg", "allowed_in": "Raman", "gruneisen_parameter": 0.8, "slope_cm-1_per_GPa": 1.6, "kinetic_energy_and_motion": "O 89%; turns PO₄ groups"}, {"frequency_cm-1": 159, "symmetry": "Bu", "allowed_in": "infrared", "gruneisen_parameter": 0.9, "slope_cm-1_per_GPa": 1.9, "kinetic_energy_and_motion": "O 59%, P 22%, Th 17%; shifts PO₄ groups"}, {"frequency_cm-1": 179, "symmetry": "Ag", "allowed_in": "Raman", "gruneisen_parameter": 1.41, "slope_cm-1_per_GPa": 3.4, "kinetic_energy_and_motion": "O 83%; turns PO₄ groups"}, {"frequency_cm-1": 181, "symmetry": "Bg", "allowed_in": "Raman", "gruneisen_parameter": 0.91, "slope_cm-1_per_GPa": 2.2, "kinetic_energy_and_motion": "O 71%, P 20%"}, {"frequency_cm-1": 184, "symmetry": "Bu", "allowed_in": "infrared", "gruneisen_parameter": 0.97, "slope_cm-1_per_GPa": 2.4, "kinetic_energy_and_motion": "O 74%; turns PO₄ groups"}, {"frequency_cm-1": 185, "symmetry": "Au", "allowed_in": "infrared", "gruneisen_parameter": -0.04, "slope_cm-1_per_GPa": -0.1, "kinetic_energy_and_motion": "O 68%, Th 25%"}, {"frequency_cm-1": 189, "symmetry": "Au", "allowed_in": "infrared", "gruneisen_parameter": 1.25, "slope_cm-1_per_GPa": 3.2, "kinetic_energy_and_motion": "O 63%, P 34%; shifts PO₄ groups"}, {"frequency_cm-1": 195, "symmetry": "Ag", "allowed_in": "Raman", "gruneisen_parameter": 1.17, "slope_cm-1_per_GPa": 3.1, "kinetic_energy_and_motion": "O 65%, P 32%; shifts PO₄ groups"}, {"frequency_cm-1": 197, "symmetry": "Bu", "allowed_in": "infrared", "gruneisen_parameter": 1.09, "slope_cm-1_per_GPa": 2.9, "kinetic_energy_and_motion": "O 56%, Th 29%"}, {"frequency_cm-1": 203, "symmetry": "Bg", "allowed_in": "Raman", "gruneisen_parameter": 0.83, "slope_cm-1_per_GPa": 2.3, "kinetic_energy_and_motion": "O 65%, P 28%; shifts PO₄ groups"}, {"frequency_cm-1": 211, "symmetry": "Ag", "allowed_in": "Raman", "gruneisen_parameter": 1.07, "slope_cm-1_per_GPa": 3.0, "kinetic_energy_and_motion": "O 66%, P 22%; shifts PO₄ groups"}, {"frequency_cm-1": 211, "symmetry": "Au", "allowed_in": "infrared", "gruneisen_parameter": 0.66, "slope_cm-1_per_GPa": 1.9, "kinetic_energy_and_motion": "O 74%, P 17%"}, {"frequency_cm-1": 218, "symmetry": "Ag", "allowed_in": "Raman", "gruneisen_parameter": 1.24, "slope_cm-1_per_GPa": 3.6, "kinetic_energy_and_motion": "O 97%; turns PO₄ groups"}, {"frequency_cm-1": 229, "symmetry": "Au", "allowed_in": "infrared", "gruneisen_parameter": 1.07, "slope_cm-1_per_GPa": 3.3, "kinetic_energy_and_motion": "O 93%; turns PO₄ groups"}, {"frequency_cm-1": 229, "symmetry": "Ag", "allowed_in": "Raman", "gruneisen_parameter": 1.14, "slope_cm-1_per_GPa": 3.5, "kinetic_energy_and_motion": "O 90%; turns PO₄ groups"}, {"frequency_cm-1": 230, "symmetry": "Bg", "allowed_in": "Raman", "gruneisen_parameter": 1.38, "slope_cm-1_per_GPa": 4.3, "kinetic_energy_and_motion": "O 71%, P 17%; shifts PO₄ groups"}, {"frequency_cm-1": 238, "symmetry": "Bu", "allowed_in": "infrared", "gruneisen_parameter": 1.2, "slope_cm-1_per_GPa": 3.9, "kinetic_energy_and_motion": "O 85%; turns PO₄ groups"}, {"frequency_cm-1": 251, "symmetry": "Bg", "allowed_in": "Raman", "gruneisen_parameter": 1.35, "slope_cm-1_per_GPa": 4.6, "kinetic_energy_and_motion": "O 84%; turns PO₄ groups"}, {"frequency_cm-1": 259, "symmetry": "Bg", "allowed_in": "Raman", "gruneisen_parameter": 1.16, "slope_cm-1_per_GPa": 4.0, "kinetic_energy_and_motion": "O 80%; turns PO₄ groups"}, {"frequency_cm-1": 261, "symmetry": "Ag", "allowed_in": "Raman", "gruneisen_parameter": 0.38, "slope_cm-1_per_GPa": 1.3, "kinetic_energy_and_motion": "O 75%, P 24%; shifts PO₄ groups"}, {"frequency_cm-1": 265, "symmetry": "Bu", "allowed_in": "infrared", "gruneisen_parameter": 1.34, "slope_cm-1_per_GPa": 4.8, "kinetic_energy_and_motion": "O 99%; turns PO₄ groups"}, {"frequency_cm-1": 272, "symmetry": "Au", "allowed_in": "infrared", "gruneisen_parameter": 0.96, "slope_cm-1_per_GPa": 3.5, "kinetic_energy_and_motion": "O 85%"}, {"frequency_cm-1": 400, "symmetry": "Bu", "allowed_in": "infrared", "gruneisen_parameter": 0.47, "slope_cm-1_per_GPa": 2.5, "kinetic_energy_and_motion": "O 99%; bends PO₄ groups"}, {"frequency_cm-1": 411, "symmetry": "Bg", "allowed_in": "Raman", "gruneisen_parameter": 0.72, "slope_cm-1_per_GPa": 4.0, "kinetic_energy_and_motion": "O 98%; bends PO₄ groups"}, {"frequency_cm-1": 415, "symmetry": "Ag", "allowed_in": "Raman", "gruneisen_parameter": 0.77, "slope_cm-1_per_GPa": 4.3, "kinetic_energy_and_motion": "O 99%; bends PO₄ groups"}, {"frequency_cm-1": 417, "symmetry": "Au", "allowed_in": "infrared", "gruneisen_parameter": 0.43, "slope_cm-1_per_GPa": 2.4, "kinetic_energy_and_motion": "O 99%; bends PO₄ groups"}, {"frequency_cm-1": 442, "symmetry": "Ag", "allowed_in": "Raman", "gruneisen_parameter": 0.32, "slope_cm-1_per_GPa": 1.9, "kinetic_energy_and_motion": "O 99%; bends PO₄ groups"}, {"frequency_cm-1": 443, "symmetry": "Bg", "allowed_in": "Raman", "gruneisen_parameter": 0.46, "slope_cm-1_per_GPa": 2.8, "kinetic_energy_and_motion": "O 100%; bends PO₄ groups"}, {"frequency_cm-1": 458, "symmetry": "Bu", "allowed_in": "infrared", "gruneisen_parameter": 0.27, "slope_cm-1_per_GPa": 1.6, "kinetic_energy_and_motion": "O 99%; bends PO₄ groups"}, {"frequency_cm-1": 488, "symmetry": "Au", "allowed_in": "infrared", "gruneisen_parameter": 0.38, "slope_cm-1_per_GPa": 2.5, "kinetic_energy_and_motion": "O 92%; bends PO₄ groups"}, {"frequency_cm-1": 531, "symmetry": "Bu", "allowed_in": "infrared", "gruneisen_parameter": 0.17, "slope_cm-1_per_GPa": 1.2, "kinetic_energy_and_motion": "O 71%, P 29%; bends PO₄ groups"}, {"frequency_cm-1": 535, "symmetry": "Bu", "allowed_in": "infrared", "gruneisen_parameter": 0.07, "slope_cm-1_per_GPa": 0.5, "kinetic_energy_and_motion": "O 75%, P 25%; bends PO₄ groups"}, {"frequency_cm-1": 544, "symmetry": "Au", "allowed_in": "infrared", "gruneisen_parameter": 0.11, "slope_cm-1_per_GPa": 0.8, "kinetic_energy_and_motion": "O 74%, P 26%; bends PO₄ groups"}, {"frequency_cm-1": 555, "symmetry": "Bg", "allowed_in": "Raman", "gruneisen_parameter": 0.23, "slope_cm-1_per_GPa": 1.7, "kinetic_energy_and_motion": "O 76%, P 24%; bends PO₄ groups"}, {"frequency_cm-1": 559, "symmetry": "Au", "allowed_in": "infrared", "gruneisen_parameter": 0.23, "slope_cm-1_per_GPa": 1.7, "kinetic_energy_and_motion": "O 85%, P 15%; bends PO₄ groups"}, {"frequency_cm-1": 559, "symmetry": "Ag", "allowed_in": "Raman", "gruneisen_parameter": 0.16, "slope_cm-1_per_GPa": 1.2, "kinetic_energy_and_motion": "O 78%, P 22%; bends PO₄ groups"}, {"frequency_cm-1": 566, "symmetry": "Ag", "allowed_in": "Raman", "gruneisen_parameter": 0.13, "slope_cm-1_per_GPa": 1.0, "kinetic_energy_and_motion": "O 80%, P 20%; bends PO₄ groups"}, {"frequency_cm-1": 569, "symmetry": "Bg", "allowed_in": "Raman", "gruneisen_parameter": 0.16, "slope_cm-1_per_GPa": 1.2, "kinetic_energy_and_motion": "O 81%, P 19%; bends PO₄ groups"}, {"frequency_cm-1": 597, "symmetry": "Bu", "allowed_in": "infrared", "gruneisen_parameter": 0.19, "slope_cm-1_per_GPa": 1.5, "kinetic_energy_and_motion": "O 74%, P 25%; bends PO₄ groups"}, {"frequency_cm-1": 608, "symmetry": "Bg", "allowed_in": "Raman", "gruneisen_parameter": 0.17, "slope_cm-1_per_GPa": 1.4, "kinetic_energy_and_motion": "O 77%, P 22%; bends PO₄ groups"}, {"frequency_cm-1": 613, "symmetry": "Au", "allowed_in": "infrared", "gruneisen_parameter": 0.22, "slope_cm-1_per_GPa": 1.8, "kinetic_energy_and_motion": "O 78%, P 21%; bends PO₄ groups"}, {"frequency_cm-1": 640, "symmetry": "Ag", "allowed_in": "Raman", "gruneisen_parameter": 0.32, "slope_cm-1_per_GPa": 2.8, "kinetic_energy_and_motion": "O 81%, P 18%; bends PO₄ groups"}, {"frequency_cm-1": 943, "symmetry": "Au", "allowed_in": "infrared", "gruneisen_parameter": 0.31, "slope_cm-1_per_GPa": 4.0, "kinetic_energy_and_motion": "O 98%; stretches P–O symmetrically"}, {"frequency_cm-1": 945, "symmetry": "Bu", "allowed_in": "infrared", "gruneisen_parameter": 0.35, "slope_cm-1_per_GPa": 4.5, "kinetic_energy_and_motion": "O 97%; stretches P–O symmetrically"}, {"frequency_cm-1": 945, "symmetry": "Bg", "allowed_in": "Raman", "gruneisen_parameter": 0.3, "slope_cm-1_per_GPa": 3.9, "kinetic_energy_and_motion": "O 99%; stretches P–O symmetrically"}, {"frequency_cm-1": 951, "symmetry": "Ag", "allowed_in": "Raman", "gruneisen_parameter": 0.3, "slope_cm-1_per_GPa": 3.8, "kinetic_energy_and_motion": "O 98%; stretches P–O symmetrically"}, {"frequency_cm-1": 999, "symmetry": "Bu", "allowed_in": "infrared", "gruneisen_parameter": 0.41, "slope_cm-1_per_GPa": 5.6, "kinetic_energy_and_motion": "O 56%, P 43%; stretches P–O antisymmetrically"}, {"frequency_cm-1": 1003, "symmetry": "Au", "allowed_in": "infrared", "gruneisen_parameter": 0.31, "slope_cm-1_per_GPa": 4.2, "kinetic_energy_and_motion": "O 59%, P 41%; stretches P–O antisymmetrically"}, {"frequency_cm-1": 1004, "symmetry": "Ag", "allowed_in": "Raman", "gruneisen_parameter": 0.32, "slope_cm-1_per_GPa": 4.3, "kinetic_energy_and_motion": "O 57%, P 43%; stretches P–O antisymmetrically"}, {"frequency_cm-1": 1011, "symmetry": "Bg", "allowed_in": "Raman", "gruneisen_parameter": 0.29, "slope_cm-1_per_GPa": 3.9, "kinetic_energy_and_motion": "O 59%, P 41%; stretches P–O antisymmetrically"}, {"frequency_cm-1": 1013, "symmetry": "Ag", "allowed_in": "Raman", "gruneisen_parameter": 0.51, "slope_cm-1_per_GPa": 7.0, "kinetic_energy_and_motion": "O 56%, P 44%; stretches P–O antisymmetrically"}, {"frequency_cm-1": 1014, "symmetry": "Bu", "allowed_in": "infrared", "gruneisen_parameter": 0.36, "slope_cm-1_per_GPa": 4.9, "kinetic_energy_and_motion": "O 60%, P 40%; stretches P–O antisymmetrically"}, {"frequency_cm-1": 1030, "symmetry": "Bg", "allowed_in": "Raman", "gruneisen_parameter": 0.4, "slope_cm-1_per_GPa": 5.6, "kinetic_energy_and_motion": "O 55%, P 45%; stretches P–O antisymmetrically"}, {"frequency_cm-1": 1037, "symmetry": "Au", "allowed_in": "infrared", "gruneisen_parameter": 0.31, "slope_cm-1_per_GPa": 4.3, "kinetic_energy_and_motion": "O 57%, P 43%; stretches P–O antisymmetrically"}, {"frequency_cm-1": 1043, "symmetry": "Bu", "allowed_in": "infrared", "gruneisen_parameter": 0.3, "slope_cm-1_per_GPa": 4.2, "kinetic_energy_and_motion": "O 57%, P 43%; stretches P–O antisymmetrically"}, {"frequency_cm-1": 1045, "symmetry": "Bg", "allowed_in": "Raman", "gruneisen_parameter": 0.48, "slope_cm-1_per_GPa": 6.8, "kinetic_energy_and_motion": "O 57%, P 43%; stretches P–O antisymmetrically"}, {"frequency_cm-1": 1045, "symmetry": "Ag", "allowed_in": "Raman", "gruneisen_parameter": 0.32, "slope_cm-1_per_GPa": 4.5, "kinetic_energy_and_motion": "O 56%, P 44%; stretches P–O antisymmetrically"}, {"frequency_cm-1": 1105, "symmetry": "Au", "allowed_in": "infrared", "gruneisen_parameter": 0.35, "slope_cm-1_per_GPa": 5.2, "kinetic_energy_and_motion": "O 57%, P 42%; stretches P–O antisymmetrically"}], "bulk_modulus_GPa": 74, "percent_change_of_axes_for_1_percent_of_volume": {"a": 0.31, "b": 0.21, "c": 0.46}}, "structure": {"cell": {"a": 12.769, "b": 5.453, "c": 9.544, "beta": 101.76}, "sites": [["Ba", "4c", 0.25, 0.25, 0], ["Th", "4e", 0, 0.1774, 0.25], ["P", "8f", 0.0919, 0.2654, 0.6089], ["O", "8f", 0.0267, 0.1905, 0.9116], ["O", "8f", 0.1112, 0.4819, 0.1801], ["O", "8f", 0.1274, 0.2775, 0.4641], ["O", "8f", 0.1537, 0.0603, 0.7034]], "relaxed_in": "r²SCAN", "starting_structure": "a calculated one from the Materials Project"}, "ground_state": {"method": "r²SCAN", "program": "dft", "energy_above_hull_meV_per_atom": 0, "magnetic_order": "none"}, "notes_on_the_results": {"notes": ["A separate calculation of its harmonic spectrum, by frozen waves, found no imaginary mode at its own wavevectors."]}, "run_times": {"this_property": ["r²SCAN relaxation in a fixed cell, 9 runs (24 atoms, 120 k-points): from 16 s (3 steps) to 42 s (5 steps) on 16 vCPUs (AMD EPYC), summing to 4.2 min.", "r²SCAN DFPT Γ-point phonons with their ground state, 3 runs (24 atoms, 30 k-points): 49 to 66 s each on 16 vCPUs (Intel Xeon), summing to 3.0 min.", "Together these used 1.9 vCPU-hours."]}}